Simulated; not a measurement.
{"material": "NiZn on diamond(110)", "family": "contacts to diamond", "design": {"semiconductor": "diamond", "face": "(110)", "contact": "NiZn", "termination": null}, "name": "NiZn on diamond(110)", "semiconductor": "diamond", "semiconductor_face": "(110)", "contact": "NiZn", "contact_structure": "relaxed from COD 1538139", "contact_space_group": "P4/mmm", "spin": "none, so any magnetic order is left out", "terminating_element": null, "segregated_element": null, "method": "Periodic cells of alternating semiconductor and contact, each with two interfaces and its own orientation of the contact, which takes the strain. The learned potential PET-MAD chose each cell's endings and arrangement. Our DFT code then relaxed all but the semiconductor's middle in r²SCAN (PAW, 480 eV). A barrier joins r²SCAN's Fermi level to the bulk's HSE06 band edges through the electrostatic potential in that middle, with spin–orbit coupling in the valence edge. It and the interface energy are means of the cell's two interfaces. The interface energy is against the bulk semiconductor and the strained contact, whose strain energy is the learned potential's, at the chemical potentials given, which are in the middle of any range that is left free, and against the pure element for any added atoms. That with no reservoir has each cell at the potentials that favour it least, of those that the two crystals allow. A relaxation has settled once its forces are under 0.12 eV/Å and the next step promises under 0.03 eV, or once they are under 0.35 eV/Å and two steps have gained under 0.03 eV.", "check_against_measurements": {"summary": "This method failed its comparison with measurements on such contacts. Against published hole barriers of 38 contacts on bare or terminated diamond, it was 0.62 eV off (root mean square), and 0.31 eV too high on average. The difference between two contacts or terminations was 0.66 eV off, which ties with the 0.67 eV of predicting none. Compounds and interface energies are unchecked. That comparison came before terminated faces were made to keep their order, and a rerun of most of those cases was no better. The calculated gap is 5.30 eV, against a measured 5.47 (as quoted by Baumann and Nemanich, Journal of Applied Physics 83, 2072, 1998). So these values are this method's, and aren't known to be a real contact's.", "properties": {}}, "notes": ["every interface is clean and at 0 K; the search lets the outer 3 to 4 Å of each crystal mix, which for a reactive metal can take up most or all of the contact, as that may be only 11 Å thick", "the search is short and can miss the lowest arrangement, and the barriers have no image lowering or band bending", "the k-mesh is shifted to leave out the zone's centre, so states at a band's very edge aren't sampled; a negative barrier means that the Fermi level lies in the band, and its size is rough", "VASP supplied the band edges' small steps from the k-mesh to the true extrema, and the spin–orbit shift"], "electron_barrier_eV": 4.07, "hole_barrier_eV": 1.23, "hse06_band_gap_eV": 5.3, "interface_energy_J_per_m2": 4.26, "interface_energy_with_no_reservoir_J_per_m2": 4.53, "values_are": "means over the cells", "cells_without_a_result": 0, "barrier_standard_error_eV": 0.07, "barrier_standard_error_is": "from the 0.14 eV by which such a contact's cells usually scatter", "chemical_potentials_against_the_elements_eV": {"C": 0.0, "Ni": -0.25, "Zn": -0.25}, "cells": [{"contact_face": "(001)", "contact_strains_percent": [-0.7, -6.4], "area_angstrom2": 53.8, "formula": "C156Ni40Zn32", "electron_barrier_eV": 4.02, "hole_barrier_eV": 1.27, "interface_energy_J_per_m2": 4.12, "k_mesh": [6, 4, 1], "largest_force_eV_per_angstrom": 0.142, "relaxation_settled": true, "thickest_mixed_layer_angstrom": 0.0, "contact_atoms": 72, "contact_atoms_over_3.6_angstrom_from_the_semiconductors": 48, "structure_from_the_learned_potential": {"lattice_angstrom": [[5.035, 0.0, 0.0], [0.0, 10.682, 0.0], [0.001, -4.459, 31.803]], "species": ["Zn", "Zn", "Zn", "Zn", "Zn", "Zn", "Zn", "Zn", "Ni", "Ni", "Ni", "Ni", "Ni", "Ni", "Ni", "Ni", "C", "C", "C", "C", "C", "C", "C", "C", "C", "C", "C", "C", "C", "C", "C", "C", "C", "C", "C", "C", "C", "C", "C", "C", "C", "C", "C", "C", "C", "C", "C", "C", "C", "C", "C", "C", "C", "C", "C", "C", "C", "C", "C", "C", "C", "C", "C", "C", "C", "C", "C", "C", "C", "C", "C", "C", "C", "C", "C", "C", "C", "C", "C", "C", "C", "C", "C", "C", "C", "C", "C", "C", "C", "C", "C", "C", "C", "C", "C", "C", "C", "C", "C", "C", "C", "C", "C", "C", "C", "C", "C", "C", "C", "C", "C", "C", "C", "C", "C", "C", "C", "C", "C", "C", "C", "C", "C", "C", "C", "C", "C", "C", "C", "C", "C", "C", "C", "C", "C", "C", "C", "C", "C", "C", "C", "C", "C", "C", "C", "C", "C", "C", "C", "C", "C", "C", "C", "C", "C", "C", "C", "C", "C", "C", "C", "C", "C", "C", "C", "C", "C", "C", "C", "C", "C", "C", "Ni", "Ni", "Ni", "Ni", "Ni", "Ni", "Ni", "Ni", "Zn", "Zn", "Zn", "Zn", "Zn", "Zn", "Zn", "Zn", "Ni", "Ni", "Ni", "Ni", "Ni", "Ni", "Ni", "Ni", "Zn", "Zn", "Zn", "Zn", "Zn", "Zn", "Zn", "Zn", "Ni", "Ni", "Ni", "Ni", "Ni", "Ni", "Ni", "Ni", "Zn", "Zn", "Zn", "Zn", "Zn", "Zn", "Zn", "Zn", "Ni", "Ni", "Ni", "Ni", "Ni", "Ni", "Ni", "Ni"], "cartesian_positions_angstrom": [[2.507, 3.676, -10.42], [5.025, 3.676, -10.419], [2.507, 6.48, -10.296], [5.025, 6.48, -10.296], [2.509, 1.073, -10.185], [5.027, 1.073, -10.185], [5.026, 9.089, -10.029], [2.509, 9.089, -10.029], [3.765, 4.997, -8.796], [1.247, 4.998, -8.795], [3.769, 2.628, -8.572], [1.251, 2.628, -8.57], [3.764, 7.466, -8.295], [1.246, 7.466, -8.294], [1.25, 0.028, -8.257], [3.767, 0.026, -8.259], [3.774, 5.47, -6.942], [1.258, 5.474, -6.942], [3.77, 8.909, -6.927], [1.258, 8.909, -6.924], [-0.0, 2.541, -6.909], [2.52, 2.538, -6.909], [-0.002, 6.31, -6.894], [2.518, 6.311, -6.894], [-0.004, 9.752, -6.882], [2.515, 9.758, -6.88], [1.258, 1.706, -6.873], [3.779, 1.702, -6.881], [2.513, 3.577, -5.75], [1.256, 4.458, -5.742], [0.002, 3.571, -5.746], [3.778, 4.448, -5.746], [0.01, 10.645, -5.634], [3.785, 0.825, -5.65], [0.001, 7.167, -5.639], [1.263, 0.834, -5.637], [2.521, 7.17, -5.64], [1.26, 8.027, -5.63], [2.52, 10.652, -5.633], [3.778, 8.028, -5.635], [2.529, 2.678, -4.432], [1.261, 5.34, -4.426], [5.035, 2.671, -4.43], [3.776, 5.329, -4.432], [3.779, 1.772, -4.42], [5.033, 6.225, -4.407], [1.266, 1.79, -4.414], [2.522, 6.23, -4.409], [0.001, 9.783, -4.375], [1.261, 8.908, -4.381], [3.778, 8.905, -4.385], [2.52, 9.783, -4.378], [0.0, 7.121, -3.147], [3.777, 4.451, -3.147], [0.0, 0.0, -3.147], [3.777, 8.011, -3.147], [0.0, 3.561, -3.147], [3.777, 0.89, -3.147], [2.518, 7.121, -3.147], [1.259, 4.451, -3.147], [2.518, 0.0, -3.147], [1.259, 8.011, -3.147], [2.518, 3.561, -3.147], [1.259, 0.89, -3.147], [1.259, 8.902, -1.888], [0.0, 6.231, -1.888], [1.259, 1.78, -1.888], [0.0, 9.792, -1.888], [1.259, 5.341, -1.888], [0.0, 2.67, -1.888], [3.777, 8.902, -1.888], [2.518, 6.231, -1.888], [3.777, 1.78, -1.888], [2.518, 9.792, -1.888], [3.777, 5.341, -1.888], [2.518, 2.67, -1.888], [2.518, 0.0, -0.629], [1.259, 8.011, -0.629], [2.518, 3.561, -0.629], [1.259, 0.89, -0.629], [2.518, 7.121, -0.629], [1.259, 4.451, -0.629], [0.0, 0.0, -0.629], [3.777, 8.011, -0.629], [0.0, 3.561, -0.629], [3.777, 0.89, -0.629], [0.0, 7.121, -0.629], [3.777, 4.451, -0.629], [3.777, 1.78, 0.629], [2.518, 9.792, 0.629], [3.777, 5.341, 0.629], [2.518, 2.67, 0.629], [3.777, 8.902, 0.629], [2.518, 6.231, 0.629], [1.259, 1.78, 0.629], [0.0, 9.792, 0.629], [1.259, 5.341, 0.629], [0.0, 2.67, 0.629], [1.259, 8.902, 0.629], [0.0, 6.231, 0.629], [0.0, 3.561, 1.888], [3.777, 0.89, 1.888], [0.0, 7.121, 1.888], [3.777, 4.451, 1.888], [0.0, 0.0, 1.888], [3.777, 8.011, 1.888], [2.518, 3.561, 1.888], [1.259, 0.89, 1.888], [2.518, 7.121, 1.888], [1.259, 4.451, 1.888], [2.518, 0.0, 1.888], [1.259, 8.011, 1.888], [1.259, 5.341, 3.147], [0.0, 2.67, 3.147], [1.259, 8.902, 3.147], [0.0, 6.231, 3.147], [1.259, 1.78, 3.147], [0.0, 9.792, 3.147], [3.777, 5.341, 3.147], [2.518, 2.67, 3.147], [3.777, 8.902, 3.147], [2.518, 6.231, 3.147], [3.777, 1.78, 3.147], [2.518, 9.792, 3.147], [3.77, 0.887, 4.399], [2.517, 3.569, 4.394], [5.028, 3.564, 4.399], [1.257, 0.875, 4.389], [-0.009, -0.006, 4.399], [2.518, 10.669, 4.403], [1.253, 4.453, 4.398], [3.774, 4.462, 4.403], [1.259, 8.01, 4.425], [5.036, 7.123, 4.424], [3.778, 8.011, 4.423], [2.519, 7.125, 4.424], [3.773, 1.79, 5.634], [1.257, 1.775, 5.628], [5.037, 2.659, 5.631], [2.51, 2.662, 5.625], [-0.002, 9.792, 5.666], [1.262, 5.336, 5.67], [3.774, 5.344, 5.676], [2.512, 9.786, 5.672], [1.253, 8.892, 5.699], [3.774, 8.897, 5.693], [0.004, 6.231, 5.691], [2.514, 6.236, 5.692], [3.774, 0.909, 6.882], [1.255, 0.914, 6.888], [5.037, 3.528, 6.889], [2.517, 3.526, 6.886], [2.512, 0.051, 6.893], [5.034, 0.049, 6.893], [3.776, 4.389, 6.896], [1.261, 4.39, 6.896], [3.789, 8.012, 7.007], [1.27, 8.007, 7.012], [2.531, 7.129, 7.011], [5.045, 7.128, 7.009], [-0.0, 2.633, 8.136], [3.774, 5.261, 8.138], [2.517, 2.633, 8.135], [1.256, 5.26, 8.138], [0.001, 9.874, 8.15], [2.519, 9.874, 8.149], [2.516, 6.095, 8.175], [-0.001, 6.097, 8.174], [3.775, 1.79, 8.175], [1.258, 1.792, 8.181], [1.259, 9.038, 8.199], [3.777, 9.038, 8.199], [3.77, 3.591, 9.509], [1.252, 3.592, 9.51], [1.248, 0.344, 9.547], [3.766, 0.345, 9.546], [3.769, 6.191, 9.834], [1.252, 6.191, 9.834], [3.762, 8.561, 10.052], [1.245, 8.561, 10.052], [2.509, 1.956, 11.275], [5.027, 1.956, 11.275], [5.027, 4.632, 11.439], [2.51, 4.632, 11.439], [2.506, 10.042, 11.547], [5.024, 10.042, 11.547], [5.025, 7.252, 11.683], [2.507, 7.252, 11.683], [3.767, 5.864, 13.23], [3.768, 3.24, 13.081], [3.766, 0.707, 13.148], [3.766, 8.692, 13.192], [1.25, 5.864, 13.23], [1.25, 3.24, 13.081], [1.249, 0.707, 13.148], [1.249, 8.692, 13.192], [5.026, 7.3, 14.828], [5.026, 4.544, 14.842], [5.026, 1.966, 14.863], [5.026, 10.019, 14.861], [2.508, 7.3, 14.828], [2.508, 4.544, 14.842], [2.508, 1.966, 14.863], [2.508, 10.019, 14.861], [3.768, 5.931, 16.47], [3.768, 3.283, 16.557], [3.767, 0.64, 16.572], [3.767, 8.628, 16.514], [1.25, 5.931, 16.47], [1.25, 3.283, 16.558], [1.25, 0.64, 16.572], [1.249, 8.628, 16.514], [5.026, 7.231, 18.166], [5.026, 4.652, 18.206], [5.026, 1.994, 18.249], [5.026, 9.949, 18.215], [2.508, 7.231, 18.166], [2.508, 4.652, 18.206], [2.509, 1.994, 18.249], [2.508, 9.949, 18.215], [3.768, 5.927, 19.961], [3.768, 3.386, 19.917], [3.768, 0.644, 19.876], [3.768, 8.521, 19.818], [1.25, 5.927, 19.961], [1.25, 3.386, 19.917], [1.25, 0.644, 19.876], [1.25, 8.521, 19.818]]}, "structure_relaxed_in_r2scan": {"lattice_angstrom": [[5.035, 0.0, 0.0], [0.0, 10.682, 0.0], [-0.003, -4.424, 31.895]], "species": ["Zn", "Zn", "Zn", "Zn", "Zn", "Zn", "Zn", "Zn", "Ni", "Ni", "Ni", "Ni", "Ni", "Ni", "Ni", "Ni", "C", "C", "C", "C", "C", "C", "C", "C", "C", "C", "C", "C", "C", "C", "C", "C", "C", "C", "C", "C", "C", "C", "C", "C", "C", "C", "C", "C", "C", "C", "C", "C", "C", "C", "C", "C", "C", "C", "C", "C", "C", "C", "C", "C", "C", "C", "C", "C", "C", "C", "C", "C", "C", "C", "C", "C", "C", "C", "C", "C", "C", "C", "C", "C", "C", "C", "C", "C", "C", "C", "C", "C", "C", "C", "C", "C", "C", "C", "C", "C", "C", "C", "C", "C", "C", "C", "C", "C", "C", "C", "C", "C", "C", "C", "C", "C", "C", "C", "C", "C", "C", "C", "C", "C", "C", "C", "C", "C", "C", "C", "C", "C", "C", "C", "C", "C", "C", "C", "C", "C", "C", "C", "C", "C", "C", "C", "C", "C", "C", "C", "C", "C", "C", "C", "C", "C", "C", "C", "C", "C", "C", "C", "C", "C", "C", "C", "C", "C", "C", "C", "C", "C", "C", "C", "C", "C", "Ni", "Ni", "Ni", "Ni", "Ni", "Ni", "Ni", "Ni", "Zn", "Zn", "Zn", "Zn", "Zn", "Zn", "Zn", "Zn", "Ni", "Ni", "Ni", "Ni", "Ni", "Ni", "Ni", "Ni", "Zn", "Zn", "Zn", "Zn", "Zn", "Zn", "Zn", "Zn", "Ni", "Ni", "Ni", "Ni", "Ni", "Ni", "Ni", "Ni", "Zn", "Zn", "Zn", "Zn", "Zn", "Zn", "Zn", "Zn", "Ni", "Ni", "Ni", "Ni", "Ni", "Ni", "Ni", "Ni"], "cartesian_positions_angstrom": [[2.521, 3.514, -10.415], [5.039, 3.514, -10.415], [2.521, 6.315, -10.28], [5.039, 6.315, -10.281], [2.521, 0.875, -10.203], [5.038, 0.875, -10.203], [5.039, 8.903, -10.097], [2.521, 8.903, -10.097], [3.78, 4.833, -8.746], [1.262, 4.832, -8.746], [3.78, 2.372, -8.601], [1.262, 2.372, -8.601], [3.78, 7.403, -8.311], [1.262, 7.402, -8.31], [1.261, -0.326, -8.417], [3.779, -0.327, -8.418], [3.777, 5.467, -6.93], [1.259, 5.467, -6.93], [3.778, 8.881, -6.924], [1.26, 8.881, -6.925], [0.002, 2.573, -6.846], [2.52, 2.572, -6.846], [-0.0, 6.297, -6.879], [2.518, 6.297, -6.879], [0.001, 9.723, -6.882], [2.519, 9.723, -6.881], [1.26, 1.792, -6.796], [3.779, 1.792, -6.796], [2.519, 3.607, -5.73], [1.26, 4.475, -5.722], [0.001, 3.607, -5.73], [3.778, 4.475, -5.722], [0.002, 10.648, -5.661], [3.778, 0.825, -5.664], [0.001, 7.158, -5.635], [1.26, 0.824, -5.664], [2.519, 7.159, -5.636], [1.26, 8.014, -5.631], [2.519, 10.648, -5.661], [3.778, 8.014, -5.63], [2.519, 2.677, -4.427], [1.26, 5.346, -4.418], [5.037, 2.678, -4.427], [3.778, 5.346, -4.417], [3.778, 1.781, -4.414], [5.036, 6.233, -4.401], [1.26, 1.781, -4.415], [2.519, 6.233, -4.401], [0.0, 9.783, -4.39], [1.26, 8.907, -4.389], [3.777, 8.907, -4.389], [2.519, 9.783, -4.39], [0.0, 7.121, -3.147], [3.777, 4.451, -3.147], [0.0, 0.0, -3.147], [3.777, 8.011, -3.147], [0.0, 3.561, -3.147], [3.777, 0.89, -3.147], [2.518, 7.121, -3.147], [1.259, 4.451, -3.147], [2.518, 0.0, -3.147], [1.259, 8.011, -3.147], [2.518, 3.561, -3.147], [1.259, 0.89, -3.147], [1.259, 8.902, -1.888], [0.0, 6.231, -1.888], [1.259, 1.78, -1.888], [0.0, 9.792, -1.888], [1.259, 5.341, -1.888], [0.0, 2.67, -1.888], [3.777, 8.902, -1.888], [2.518, 6.231, -1.888], [3.777, 1.78, -1.888], [2.518, 9.792, -1.888], [3.777, 5.341, -1.888], [2.518, 2.67, -1.888], [2.518, 0.0, -0.629], [1.259, 8.011, -0.629], [2.518, 3.561, -0.629], [1.259, 0.89, -0.629], [2.518, 7.121, -0.629], [1.259, 4.451, -0.629], [0.0, 0.0, -0.629], [3.777, 8.011, -0.629], [0.0, 3.561, -0.629], [3.777, 0.89, -0.629], [0.0, 7.121, -0.629], [3.777, 4.451, -0.629], [3.777, 1.78, 0.629], [2.518, 9.792, 0.629], [3.777, 5.341, 0.629], [2.518, 2.67, 0.629], [3.777, 8.902, 0.629], [2.518, 6.231, 0.629], [1.259, 1.78, 0.629], [0.0, 9.792, 0.629], [1.259, 5.341, 0.629], [0.0, 2.67, 0.629], [1.259, 8.902, 0.629], [0.0, 6.231, 0.629], [0.0, 3.561, 1.888], [3.777, 0.89, 1.888], [0.0, 7.121, 1.888], [3.777, 4.451, 1.888], [0.0, 0.0, 1.888], [3.777, 8.011, 1.888], [2.518, 3.561, 1.888], [1.259, 0.89, 1.888], [2.518, 7.121, 1.888], [1.259, 4.451, 1.888], [2.518, 0.0, 1.888], [1.259, 8.011, 1.888], [1.259, 5.341, 3.147], [0.0, 2.67, 3.147], [1.259, 8.902, 3.147], [0.0, 6.231, 3.147], [1.259, 1.78, 3.147], [0.0, 9.792, 3.147], [3.777, 5.341, 3.147], [2.518, 2.67, 3.147], [3.777, 8.902, 3.147], [2.518, 6.231, 3.147], [3.777, 1.78, 3.147], [2.518, 9.792, 3.147], [3.775, 0.883, 4.394], [2.517, 3.565, 4.4], [5.034, 3.565, 4.401], [1.259, 0.882, 4.394], [-0.001, -0.004, 4.397], [2.517, 10.675, 4.398], [1.258, 4.454, 4.405], [3.776, 4.454, 4.404], [1.258, 8.011, 4.421], [5.036, 7.121, 4.422], [3.776, 8.007, 4.419], [2.516, 7.122, 4.42], [3.776, 1.782, 5.639], [1.258, 1.782, 5.638], [5.034, 2.66, 5.638], [2.517, 2.659, 5.638], [-0.003, 9.792, 5.658], [1.258, 5.34, 5.676], [3.775, 5.338, 5.677], [2.518, 9.79, 5.66], [1.257, 8.906, 5.685], [3.776, 8.901, 5.684], [-0.002, 6.233, 5.692], [2.518, 6.234, 5.69], [3.776, 0.894, 6.884], [1.258, 0.896, 6.884], [5.036, 3.524, 6.91], [2.517, 3.523, 6.909], [2.516, 0.04, 6.889], [5.036, 0.04, 6.89], [3.776, 4.382, 6.918], [1.259, 4.383, 6.916], [3.777, 8.028, 6.993], [1.261, 8.03, 6.993], [2.519, 7.155, 6.998], [5.037, 7.157, 6.998], [0.0, 2.607, 8.132], [3.776, 5.331, 8.075], [2.518, 2.607, 8.132], [1.258, 5.331, 8.074], [-0.0, 9.865, 8.136], [2.517, 9.864, 8.135], [2.518, 6.12, 8.122], [-0.001, 6.121, 8.121], [3.777, 1.766, 8.179], [1.259, 1.767, 8.179], [1.258, 9.034, 8.189], [3.777, 9.034, 8.189], [3.777, 3.303, 9.643], [1.259, 3.304, 9.643], [1.261, 0.303, 9.567], [3.778, 0.302, 9.566], [3.774, 5.973, 9.872], [1.257, 5.974, 9.871], [3.777, 8.419, 10.01], [1.259, 8.42, 10.011], [2.519, 1.818, 11.328], [5.036, 1.818, 11.328], [5.035, 4.466, 11.473], [2.517, 4.466, 11.473], [2.518, 9.91, 11.527], [5.036, 9.91, 11.527], [5.035, 7.116, 11.689], [2.517, 7.116, 11.689], [3.776, 5.714, 13.247], [3.777, 3.102, 13.147], [3.777, 0.571, 13.169], [3.777, 8.572, 13.2], [1.259, 5.714, 13.247], [1.259, 3.102, 13.147], [1.259, 0.571, 13.168], [1.259, 8.572, 13.2], [5.035, 7.175, 14.849], [5.035, 4.423, 14.903], [5.036, 1.817, 14.916], [5.036, 9.878, 14.89], [2.518, 7.175, 14.849], [2.518, 4.423, 14.903], [2.518, 1.817, 14.916], [2.518, 9.878, 14.89], [3.776, 5.826, 16.517], [3.777, 3.136, 16.608], [3.777, 0.484, 16.625], [3.777, 8.505, 16.556], [1.259, 5.826, 16.517], [1.259, 3.136, 16.608], [1.259, 0.484, 16.625], [1.259, 8.505, 16.556], [5.035, 7.12, 18.22], [5.035, 4.517, 18.238], [5.036, 1.843, 18.302], [5.036, 9.807, 18.295], [2.518, 7.12, 18.22], [2.518, 4.517, 18.238], [2.518, 1.843, 18.302], [2.518, 9.807, 18.295], [3.776, 5.791, 19.997], [3.776, 3.244, 19.972], [3.777, 0.524, 19.958], [3.776, 8.372, 19.918], [1.259, 5.791, 19.997], [1.259, 3.244, 19.972], [1.259, 0.525, 19.958], [1.259, 8.372, 19.918]]}}, {"contact_face": "(001)", "contact_strains_percent": [-0.7, -6.4], "area_angstrom2": 53.8, "formula": "C144Ni40Zn32", "electron_barrier_eV": 4.1, "hole_barrier_eV": 1.19, "interface_energy_J_per_m2": 4.2, "k_mesh": [4, 4, 1], "largest_force_eV_per_angstrom": 0.254, "relaxation_settled": true, "thickest_mixed_layer_angstrom": 0.0, "contact_atoms": 72, "contact_atoms_over_3.6_angstrom_from_the_semiconductors": 48, "structure_from_the_learned_potential": {"lattice_angstrom": [[0.0, 7.121, 0.0], [-7.553, 0.0, 0.0], [-2.528, 1.79, 30.771]], "species": ["Zn", "Zn", "Zn", "Zn", "Zn", "Zn", "Zn", "Zn", "Ni", "Ni", "Ni", "Ni", "Ni", "Ni", "Ni", "Ni", "C", "C", "C", "C", "C", "C", "C", "C", "C", "C", "C", "C", "C", "C", "C", "C", "C", "C", "C", "C", "C", "C", "C", "C", "C", "C", "C", "C", "C", "C", "C", "C", "C", "C", "C", "C", "C", "C", "C", "C", "C", "C", "C", "C", "C", "C", "C", "C", "C", "C", "C", "C", "C", "C", "C", "C", "C", "C", "C", "C", "C", "C", "C", "C", "C", "C", "C", "C", "C", "C", "C", "C", "C", "C", "C", "C", "C", "C", "C", "C", "C", "C", "C", "C", "C", "C", "C", "C", "C", "C", "C", "C", "C", "C", "C", "C", "C", "C", "C", "C", "C", "C", "C", "C", "C", "C", "C", "C", "C", "C", "C", "C", "C", "C", "C", "C", "C", "C", "C", "C", "C", "C", "C", "C", "C", "C", "C", "C", "C", "C", "C", "C", "C", "C", "C", "C", "C", "C", "C", "C", "C", "C", "C", "C", "Ni", "Ni", "Ni", "Ni", "Ni", "Ni", "Ni", "Ni", "Zn", "Zn", "Zn", "Zn", "Zn", "Zn", "Zn", "Zn", "Ni", "Ni", "Ni", "Ni", "Ni", "Ni", "Ni", "Ni", "Zn", "Zn", "Zn", "Zn", "Zn", "Zn", "Zn", "Zn", "Ni", "Ni", "Ni", "Ni", "Ni", "Ni", "Ni", "Ni", "Zn", "Zn", "Zn", "Zn", "Zn", "Zn", "Zn", "Zn", "Ni", "Ni", "Ni", "Ni", "Ni", "Ni", "Ni", "Ni"], "cartesian_positions_angstrom": [[-3.153, 0.42, -10.319], [-6.93, 0.42, -10.319], [-3.153, 3.981, -10.318], [-6.93, 3.981, -10.319], [-5.041, 2.198, -10.313], [-5.041, 5.759, -10.313], [-1.265, 2.203, -10.307], [-1.264, 5.764, -10.307], [-3.154, 2.197, -8.689], [-6.927, 2.201, -8.689], [-3.155, 5.76, -8.69], [-6.925, 5.76, -8.689], [-5.045, 0.386, -8.366], [-5.042, 3.946, -8.363], [-1.265, 4.018, -8.337], [-1.262, 0.457, -8.34], [-6.27, 1.839, -6.886], [-2.49, 6.176, -6.893], [-3.801, 1.832, -6.89], [-6.263, 5.396, -6.887], [-2.493, 2.603, -6.884], [-0.03, 2.604, -6.887], [-0.02, 6.166, -6.886], [-3.797, 5.403, -6.884], [-5.032, 2.67, -6.866], [-1.259, 5.336, -6.869], [-1.26, 1.764, -6.863], [-5.033, 6.236, -6.866], [-0.0, 3.567, -5.677], [-2.514, 0.01, -5.677], [-7.555, 0.005, -5.675], [-3.774, 0.876, -5.675], [-2.507, 3.569, -5.674], [-6.294, 4.434, -5.676], [-3.77, 4.436, -5.675], [-6.301, 0.876, -5.678], [-5.04, 0.028, -5.652], [-5.032, 3.581, -5.65], [-1.255, 0.861, -5.643], [-1.253, 4.434, -5.647], [-7.551, 2.666, -4.406], [-6.29, 5.341, -4.408], [-3.784, 1.784, -4.405], [-7.544, 6.225, -4.405], [-2.52, 6.228, -4.406], [-2.524, 2.66, -4.405], [-3.778, 5.346, -4.406], [-5.035, 6.238, -4.403], [-6.299, 1.781, -4.411], [-1.258, 1.778, -4.4], [-5.043, 2.674, -4.398], [-1.255, 5.342, -4.397], [0.0, 0.0, -3.147], [-1.259, 4.451, -3.147], [0.0, 3.561, -3.147], [-1.259, 0.89, -3.147], [-5.036, 0.0, -3.147], [-6.294, 4.451, -3.147], [-5.036, 3.561, -3.147], [-6.294, 0.89, -3.147], [-2.518, 0.0, -3.147], [-3.777, 4.451, -3.147], [-2.518, 3.561, -3.147], [-3.777, 0.89, -3.147], [-6.294, 1.78, -1.888], [0.0, 6.231, -1.888], [-6.294, 5.341, -1.888], [0.0, 2.67, -1.888], [-3.777, 1.78, -1.888], [-5.036, 6.231, -1.888], [-3.777, 5.341, -1.888], [-5.036, 2.67, -1.888], [-1.259, 1.78, -1.888], [-2.518, 6.231, -1.888], [-1.259, 5.341, -1.888], [-2.518, 2.67, -1.888], [-5.036, 3.561, -0.629], [-6.294, 0.89, -0.629], [-5.036, 0.0, -0.629], [-6.294, 4.451, -0.629], [-2.518, 3.561, -0.629], [-3.777, 0.89, -0.629], [-2.518, 0.0, -0.629], [-3.777, 4.451, -0.629], [0.0, 3.561, -0.629], [-1.259, 0.89, -0.629], [0.0, 0.0, -0.629], [-1.259, 4.451, -0.629], [-3.777, 5.341, 0.629], [-5.036, 2.67, 0.629], [-3.777, 1.78, 0.629], [-5.036, 6.231, 0.629], [-1.259, 5.341, 0.629], [-2.518, 2.67, 0.629], [-1.259, 1.78, 0.629], [-2.518, 6.231, 0.629], [-6.294, 5.341, 0.629], [-7.553, 2.67, 0.629], [-6.294, 1.78, 0.629], [-7.553, 6.231, 0.629], [-2.518, 0.0, 1.888], [-3.777, 4.451, 1.888], [-2.518, 3.561, 1.888], [-3.777, 0.89, 1.888], [0.0, 0.0, 1.888], [-1.259, 4.451, 1.888], [0.0, 3.561, 1.888], [-1.259, 0.89, 1.888], [-5.036, 0.0, 1.888], [-6.294, 4.451, 1.888], [-5.036, 3.561, 1.888], [-6.294, 0.89, 1.888], [-1.259, 1.78, 3.147], [-2.518, 6.231, 3.147], [-1.259, 5.341, 3.147], [-2.518, 2.67, 3.147], [-6.294, 1.78, 3.147], [-7.553, 6.231, 3.147], [-6.294, 5.341, 3.147], [-7.553, 2.67, 3.147], [-3.777, 1.78, 3.147], [-5.036, 6.231, 3.147], [-3.777, 5.341, 3.147], [-5.036, 2.67, 3.147], [-0.007, 3.557, 4.405], [-3.773, 4.451, 4.404], [-0.007, -0.004, 4.404], [-1.265, 4.455, 4.408], [-6.294, 0.882, 4.406], [-3.77, 0.887, 4.399], [-5.036, 3.56, 4.404], [-6.294, 4.445, 4.406], [-2.509, -0.006, 4.414], [-1.263, 0.893, 4.412], [-2.512, 3.557, 4.41], [-5.035, 0.002, 4.408], [-7.55, 2.647, 5.654], [0.002, 6.208, 5.652], [-3.782, 5.363, 5.654], [-3.782, 1.795, 5.653], [-1.254, 5.353, 5.683], [-6.292, 1.788, 5.68], [-1.258, 1.794, 5.686], [-5.034, 2.664, 5.68], [-6.295, 5.348, 5.68], [-2.52, 6.213, 5.688], [-5.038, 6.223, 5.682], [-2.524, 2.656, 5.684], [-3.774, 0.89, 6.875], [0.002, 7.115, 6.872], [-0.002, 3.555, 6.873], [-3.775, 4.454, 6.873], [-6.319, 0.828, 6.892], [-5.012, 0.062, 6.894], [-2.543, 3.619, 6.894], [-6.319, 4.386, 6.892], [-1.23, 0.832, 6.898], [-2.538, 0.062, 6.892], [-5.01, 3.62, 6.895], [-1.236, 4.391, 6.897], [-0.019, 2.248, 8.352], [-0.02, 5.808, 8.351], [-3.795, 2.175, 8.37], [-3.794, 5.737, 8.369], [-5.678, 0.431, 8.694], [-5.677, 3.992, 8.694], [-1.91, 3.991, 8.696], [-1.909, 0.431, 8.695], [-0.018, 0.435, 10.311], [-0.018, 3.996, 10.311], [-3.795, 3.988, 10.317], [-3.794, 0.427, 10.317], [-5.685, 2.212, 10.322], [-1.906, 2.212, 10.322], [-5.685, 5.773, 10.322], [-1.906, 5.773, 10.322], [-5.683, 3.992, 11.981], [-3.794, 2.206, 12.022], [-1.904, 3.992, 11.981], [-0.017, 2.216, 12.022], [-5.683, 0.431, 11.981], [-3.794, 5.766, 12.022], [-1.904, 0.431, 11.981], [-0.017, 5.777, 12.022], [-5.682, 5.773, 13.692], [-3.794, 3.991, 13.696], [-1.906, 5.773, 13.692], [-0.017, 3.993, 13.697], [-5.682, 2.212, 13.692], [-3.794, 0.43, 13.696], [-1.906, 2.212, 13.692], [-0.017, 0.433, 13.697], [-5.682, 3.991, 15.387], [-3.793, 2.21, 15.387], [-1.905, 3.991, 15.388], [-0.016, 2.21, 15.388], [-5.682, 0.43, 15.387], [-3.793, 5.771, 15.387], [-1.905, 0.43, 15.388], [-0.016, 5.771, 15.388], [-5.681, 5.772, 17.084], [-3.793, 3.992, 17.079], [-1.905, 5.772, 17.084], [-0.017, 3.99, 17.079], [-5.681, 2.211, 17.084], [-3.793, 0.432, 17.079], [-1.905, 2.211, 17.084], [-0.017, 0.43, 17.079], [-5.68, 3.99, 18.793], [-3.792, 2.214, 18.753], [-1.905, 3.991, 18.793], [-0.016, 2.205, 18.751], [-5.679, 0.43, 18.793], [-3.792, 5.775, 18.753], [-1.905, 0.43, 18.793], [-0.016, 5.765, 18.751]]}, "structure_relaxed_in_r2scan": {"lattice_angstrom": [[0.0, 7.121, 0.0], [-7.553, 0.0, 0.0], [-2.529, 1.784, 30.792]], "species": ["Zn", "Zn", "Zn", "Zn", "Zn", "Zn", "Zn", "Zn", "Ni", "Ni", "Ni", "Ni", "Ni", "Ni", "Ni", "Ni", "C", "C", "C", "C", "C", "C", "C", "C", "C", "C", "C", "C", "C", "C", "C", "C", "C", "C", "C", "C", "C", "C", "C", "C", "C", "C", "C", "C", "C", "C", "C", "C", "C", "C", "C", "C", "C", "C", "C", "C", "C", "C", "C", "C", "C", "C", "C", "C", "C", "C", "C", "C", "C", "C", "C", "C", "C", "C", "C", "C", "C", "C", "C", "C", "C", "C", "C", "C", "C", "C", "C", "C", "C", "C", "C", "C", "C", "C", "C", "C", "C", "C", "C", "C", "C", "C", "C", "C", "C", "C", "C", "C", "C", "C", "C", "C", "C", "C", "C", "C", "C", "C", "C", "C", "C", "C", "C", "C", "C", "C", "C", "C", "C", "C", "C", "C", "C", "C", "C", "C", "C", "C", "C", "C", "C", "C", "C", "C", "C", "C", "C", "C", "C", "C", "C", "C", "C", "C", "C", "C", "C", "C", "C", "C", "Ni", "Ni", "Ni", "Ni", "Ni", "Ni", "Ni", "Ni", "Zn", "Zn", "Zn", "Zn", "Zn", "Zn", "Zn", "Zn", "Ni", "Ni", "Ni", "Ni", "Ni", "Ni", "Ni", "Ni", "Zn", "Zn", "Zn", "Zn", "Zn", "Zn", "Zn", "Zn", "Ni", "Ni", "Ni", "Ni", "Ni", "Ni", "Ni", "Ni", "Zn", "Zn", "Zn", "Zn", "Zn", "Zn", "Zn", "Zn", "Ni", "Ni", "Ni", "Ni", "Ni", "Ni", "Ni", "Ni"], "cartesian_positions_angstrom": [[-3.151, 0.432, -10.312], [-6.93, 0.433, -10.312], [-3.151, 3.993, -10.312], [-6.93, 3.993, -10.312], [-5.04, 2.201, -10.307], [-5.04, 5.762, -10.307], [-1.264, 2.224, -10.304], [-1.263, 5.785, -10.304], [-3.153, 2.211, -8.662], [-6.927, 2.212, -8.662], [-3.154, 5.772, -8.662], [-6.925, 5.772, -8.662], [-5.042, 0.362, -8.411], [-5.04, 3.92, -8.412], [-1.265, 4.067, -8.4], [-1.264, 0.504, -8.399], [-6.276, 1.844, -6.861], [-2.497, 6.166, -6.863], [-3.793, 1.84, -6.86], [-6.266, 5.402, -6.864], [-2.491, 2.608, -6.864], [-0.029, 2.604, -6.863], [-0.02, 6.16, -6.862], [-3.8, 5.402, -6.863], [-5.033, 2.671, -6.862], [-1.26, 5.329, -6.859], [-1.261, 1.763, -6.856], [-5.033, 6.241, -6.858], [0.003, 3.571, -5.682], [-2.516, 0.013, -5.68], [-7.552, 0.008, -5.682], [-3.779, 0.877, -5.675], [-2.517, 3.573, -5.682], [-6.293, 4.438, -5.682], [-3.779, 4.435, -5.683], [-6.295, 0.877, -5.679], [-5.038, 0.024, -5.649], [-5.037, 3.582, -5.659], [-1.255, 0.861, -5.645], [-1.257, 4.423, -5.651], [-7.552, 2.668, -4.408], [-6.297, 5.341, -4.409], [-3.775, 1.79, -4.404], [-7.55, 6.227, -4.407], [-2.524, 6.226, -4.407], [-2.516, 2.669, -4.408], [-3.779, 5.34, -4.41], [-5.038, 6.23, -4.401], [-6.298, 1.784, -4.408], [-1.258, 1.781, -4.401], [-5.038, 2.674, -4.405], [-1.259, 5.341, -4.404], [0.0, 0.0, -3.147], [-1.259, 4.451, -3.147], [0.0, 3.561, -3.147], [-1.259, 0.89, -3.147], [-5.036, 0.0, -3.147], [-6.294, 4.451, -3.147], [-5.036, 3.561, -3.147], [-6.294, 0.89, -3.147], [-2.518, 0.0, -3.147], [-3.777, 4.451, -3.147], [-2.518, 3.561, -3.147], [-3.777, 0.89, -3.147], [-6.294, 1.78, -1.888], [0.0, 6.231, -1.888], [-6.294, 5.341, -1.888], [0.0, 2.67, -1.888], [-3.777, 1.78, -1.888], [-5.036, 6.231, -1.888], [-3.777, 5.341, -1.888], [-5.036, 2.67, -1.888], [-1.259, 1.78, -1.888], [-2.518, 6.231, -1.888], [-1.259, 5.341, -1.888], [-2.518, 2.67, -1.888], [-5.036, 3.561, -0.629], [-6.294, 0.89, -0.629], [-5.036, 0.0, -0.629], [-6.294, 4.451, -0.629], [-2.518, 3.561, -0.629], [-3.777, 0.89, -0.629], [-2.518, 0.0, -0.629], [-3.777, 4.451, -0.629], [0.0, 3.561, -0.629], [-1.259, 0.89, -0.629], [0.0, 0.0, -0.629], [-1.259, 4.451, -0.629], [-3.777, 5.341, 0.629], [-5.036, 2.67, 0.629], [-3.777, 1.78, 0.629], [-5.036, 6.231, 0.629], [-1.259, 5.341, 0.629], [-2.518, 2.67, 0.629], [-1.259, 1.78, 0.629], [-2.518, 6.231, 0.629], [-6.294, 5.341, 0.629], [-7.553, 2.67, 0.629], [-6.294, 1.78, 0.629], [-7.553, 6.231, 0.629], [-2.518, 0.0, 1.888], [-3.777, 4.451, 1.888], [-2.518, 3.561, 1.888], [-3.777, 0.89, 1.888], [0.0, 0.0, 1.888], [-1.259, 4.451, 1.888], [0.0, 3.561, 1.888], [-1.259, 0.89, 1.888], [-5.036, 0.0, 1.888], [-6.294, 4.451, 1.888], [-5.036, 3.561, 1.888], [-6.294, 0.89, 1.888], [-1.259, 1.78, 3.147], [-2.518, 6.231, 3.147], [-1.259, 5.341, 3.147], [-2.518, 2.67, 3.147], [-6.294, 1.78, 3.147], [-7.553, 6.231, 3.147], [-6.294, 5.341, 3.147], [-7.553, 2.67, 3.147], [-3.777, 1.78, 3.147], [-5.036, 6.231, 3.147], [-3.777, 5.341, 3.147], [-5.036, 2.67, 3.147], [0.002, 3.56, 4.402], [-3.778, 4.449, 4.401], [0.0, 0.001, 4.401], [-1.261, 4.444, 4.406], [-6.293, 0.887, 4.409], [-3.776, 0.889, 4.402], [-5.036, 3.56, 4.41], [-6.29, 4.445, 4.406], [-2.515, 0.004, 4.406], [-1.261, 0.887, 4.408], [-2.517, 3.563, 4.409], [-5.038, 0.003, 4.409], [-7.556, 2.649, 5.652], [-0.001, 6.204, 5.646], [-3.773, 5.366, 5.648], [-3.774, 1.801, 5.653], [-1.258, 5.351, 5.678], [-6.298, 1.796, 5.68], [-1.256, 1.792, 5.679], [-5.032, 2.653, 5.68], [-6.295, 5.354, 5.676], [-2.516, 6.22, 5.678], [-5.032, 6.217, 5.681], [-2.517, 2.656, 5.681], [-3.776, 0.896, 6.86], [-0.001, 7.108, 6.855], [0.004, 3.554, 6.86], [-3.781, 4.462, 6.857], [-6.32, 0.826, 6.86], [-5.015, 0.064, 6.862], [-2.543, 3.628, 6.858], [-6.313, 4.39, 6.86], [-1.233, 0.829, 6.864], [-2.537, 0.066, 6.859], [-5.013, 3.62, 6.862], [-1.236, 4.386, 6.862], [-0.017, 2.291, 8.399], [-0.018, 5.85, 8.398], [-3.794, 2.144, 8.409], [-3.794, 5.706, 8.409], [-5.678, 0.437, 8.661], [-5.676, 3.998, 8.661], [-1.905, 3.994, 8.66], [-1.904, 0.434, 8.661], [-0.015, 0.448, 10.303], [-0.015, 4.008, 10.303], [-3.792, 3.985, 10.306], [-3.792, 0.425, 10.306], [-5.682, 2.217, 10.311], [-1.904, 2.216, 10.311], [-5.682, 5.778, 10.311], [-1.904, 5.777, 10.311], [-5.681, 3.997, 11.983], [-3.792, 2.21, 12.015], [-1.903, 3.997, 11.983], [-0.016, 2.223, 12.015], [-5.681, 0.436, 11.983], [-3.792, 5.77, 12.015], [-1.903, 0.436, 11.983], [-0.016, 5.784, 12.015], [-5.681, 5.777, 13.696], [-3.792, 3.996, 13.7], [-1.904, 5.777, 13.696], [-0.016, 3.997, 13.701], [-5.681, 2.217, 13.696], [-3.792, 0.435, 13.7], [-1.904, 2.217, 13.696], [-0.016, 0.437, 13.701], [-5.681, 3.997, 15.396], [-3.792, 2.216, 15.396], [-1.904, 3.997, 15.396], [-0.016, 2.216, 15.396], [-5.681, 0.436, 15.396], [-3.792, 5.777, 15.396], [-1.904, 0.436, 15.396], [-0.016, 5.777, 15.396], [-5.681, 5.777, 17.095], [-3.792, 3.997, 17.091], [-1.904, 5.777, 17.095], [-0.016, 3.996, 17.091], [-5.681, 2.217, 17.095], [-3.792, 0.437, 17.09], [-1.904, 2.217, 17.095], [-0.016, 0.435, 17.091], [-5.68, 3.997, 18.808], [-3.792, 2.223, 18.776], [-1.905, 3.997, 18.808], [-0.016, 2.21, 18.776], [-5.68, 0.436, 18.808], [-3.792, 5.784, 18.776], [-1.905, 0.436, 18.808], [-0.016, 5.77, 18.776]]}}, {"contact_face": "(100)", "contact_strains_percent": [4.4, -0.1], "area_angstrom2": 35.9, "formula": "C96Ni24Zn20", "electron_barrier_eV": 4.15, "hole_barrier_eV": 1.14, "interface_energy_J_per_m2": 4.34, "k_mesh": [6, 4, 1], "largest_force_eV_per_angstrom": 0.332, "relaxation_settled": true, "thickest_mixed_layer_angstrom": 0.0, "contact_atoms": 44, "contact_atoms_over_3.6_angstrom_from_the_semiconductors": 28, "structure_from_the_learned_potential": {"lattice_angstrom": [[2.518, 3.561, 0.0], [-7.553, 3.561, 0.0], [3.139, 0.881, 30.003]], "species": ["Ni", "Ni", "Ni", "Ni", "Zn", "Zn", "Zn", "Zn", "Ni", "Ni", "Ni", "Ni", "C", "C", "C", "C", "C", "C", "C", "C", "C", "C", "C", "C", "C", "C", "C", "C", "C", "C", "C", "C", "C", "C", "C", "C", "C", "C", "C", "C", "C", "C", "C", "C", "C", "C", "C", "C", "C", "C", "C", "C", "C", "C", "C", "C", "C", "C", "C", "C", "C", "C", "C", "C", "C", "C", "C", "C", "C", "C", "C", "C", "C", "C", "C", "C", "C", "C", "C", "C", "C", "C", "C", "C", "C", "C", "C", "C", "C", "C", "C", "C", "C", "C", "C", "C", "C", "C", "C", "C", "C", "C", "C", "C", "C", "C", "C", "C", "Ni", "Ni", "Ni", "Ni", "Zn", "Zn", "Zn", "Zn", "Ni", "Ni", "Ni", "Ni", "Zn", "Zn", "Zn", "Zn", "Ni", "Ni", "Ni", "Ni", "Zn", "Zn", "Zn", "Zn", "Ni", "Ni", "Ni", "Ni", "Zn", "Zn", "Zn", "Zn"], "cartesian_positions_angstrom": [[-4.025, 2.701, -11.068], [-4.794, 5.287, -11.066], [-0.302, 0.846, -11.05], [-0.952, 3.601, -11.051], [-2.807, 4.556, -9.752], [-6.011, 3.44, -9.752], [-2.108, 1.76, -9.703], [0.853, 2.686, -9.701], [-3.952, 2.831, -8.522], [-4.868, 5.164, -8.513], [-0.224, 0.744, -8.277], [-1.035, 3.702, -8.273], [-2.49, 2.597, -6.914], [1.244, 1.851, -6.914], [-5.049, 6.258, -6.899], [-1.234, 5.313, -6.901], [-3.788, 5.43, -6.896], [-5.006, 2.591, -6.891], [-1.223, 1.793, -6.86], [-0.029, 2.648, -6.86], [-5.026, 3.574, -5.694], [-3.777, 4.444, -5.701], [-6.288, 4.452, -5.69], [-2.517, 3.562, -5.695], [-1.252, 4.422, -5.651], [0.003, 0.028, -5.651], [-1.259, 0.872, -5.639], [0.002, 3.569, -5.641], [-5.038, 2.669, -4.412], [-2.524, 2.673, -4.411], [-3.776, 5.338, -4.412], [-5.03, 6.228, -4.403], [-6.289, 5.342, -4.408], [-3.78, 1.783, -4.404], [0.0, 2.667, -4.39], [-1.263, 1.782, -4.394], [-5.036, 3.561, -3.147], [-3.777, 4.451, -3.147], [-2.518, 3.561, -3.147], [-1.259, 4.451, -3.147], [-5.036, 7.121, -3.147], [-6.294, 4.451, -3.147], [0.0, 3.561, -3.147], [-1.259, 0.89, -3.147], [-3.777, 5.341, -1.888], [-5.036, 2.67, -1.888], [-1.259, 5.341, -1.888], [-2.518, 2.67, -1.888], [1.259, 1.78, -1.888], [-5.036, 6.231, -1.888], [-1.259, 1.78, -1.888], [0.0, 2.67, -1.888], [-5.036, 3.561, -0.629], [-3.777, 4.451, -0.629], [-2.518, 3.561, -0.629], [-1.259, 4.451, -0.629], [-5.036, 7.121, -0.629], [-6.294, 4.451, -0.629], [0.0, 3.561, -0.629], [-1.259, 0.89, -0.629], [-3.777, 5.341, 0.629], [-5.036, 2.67, 0.629], [-3.777, 1.78, 0.629], [-2.518, 2.67, 0.629], [-6.294, 5.341, 0.629], [-5.036, 6.231, 0.629], [-1.259, 1.78, 0.629], [0.0, 2.67, 0.629], [-5.036, 3.561, 1.888], [-3.777, 4.451, 1.888], [-2.518, 3.561, 1.888], [-1.259, 4.451, 1.888], [-5.036, 7.121, 1.888], [-6.294, 4.451, 1.888], [0.0, 3.561, 1.888], [-1.259, 0.89, 1.888], [-3.777, 5.341, 3.147], [-5.036, 2.67, 3.147], [-3.777, 1.78, 3.147], [-2.518, 2.67, 3.147], [-6.294, 5.341, 3.147], [-5.036, 6.231, 3.147], [-1.259, 1.78, 3.147], [0.0, 2.67, 3.147], [-3.78, 4.446, 4.392], [-5.044, 3.561, 4.396], [-6.303, 4.453, 4.41], [-0.005, 0.0, 4.404], [-2.517, 3.56, 4.407], [-1.26, 4.448, 4.399], [-0.003, 3.562, 4.414], [-1.261, 0.888, 4.411], [-3.778, 5.351, 5.642], [-5.042, 2.656, 5.642], [-3.79, 1.802, 5.653], [-5.031, 6.206, 5.656], [1.256, 1.787, 5.691], [-2.524, 2.661, 5.686], [-1.256, 1.789, 5.697], [-0.01, 2.661, 5.699], [-5.009, 3.577, 6.862], [-3.811, 4.429, 6.863], [-1.245, 0.802, 6.893], [-0.031, 3.644, 6.896], [-1.291, 4.474, 6.903], [-6.277, 4.383, 6.913], [-5.019, 7.095, 6.905], [-2.545, 3.622, 6.911], [-4.826, 5.475, 8.279], [-4.012, 2.522, 8.281], [-1.098, 3.387, 8.519], [-0.183, 1.056, 8.52], [-2.936, 4.461, 9.701], [-5.901, 3.534, 9.704], [-2.243, 1.664, 9.753], [0.965, 2.783, 9.754], [-4.743, 5.369, 11.051], [-4.095, 2.617, 11.052], [-1.021, 3.512, 11.069], [-0.253, 0.931, 11.07], [-2.874, 4.422, 12.366], [-5.963, 3.562, 12.366], [0.946, 2.708, 12.376], [-2.216, 1.738, 12.376], [-4.728, 5.342, 13.682], [-0.298, 0.907, 13.687], [-0.969, 3.539, 13.687], [-4.114, 2.629, 13.682], [-2.856, 4.415, 15.002], [-5.988, 3.55, 15.003], [0.953, 2.686, 15.003], [-2.212, 1.769, 15.003], [-4.73, 5.314, 16.323], [-0.311, 0.909, 16.323], [-0.938, 3.555, 16.318], [-4.127, 2.63, 16.319], [-2.849, 4.392, 17.63], [-6.014, 3.539, 17.639], [0.971, 2.678, 17.638], [-2.21, 1.8, 17.629]]}, "structure_relaxed_in_r2scan": {"lattice_angstrom": [[2.518, 3.561, 0.0], [-7.553, 3.561, 0.0], [3.144, 0.887, 30.051]], "species": ["Ni", "Ni", "Ni", "Ni", "Zn", "Zn", "Zn", "Zn", "Ni", "Ni", "Ni", "Ni", "C", "C", "C", "C", "C", "C", "C", "C", "C", "C", "C", "C", "C", "C", "C", "C", "C", "C", "C", "C", "C", "C", "C", "C", "C", "C", "C", "C", "C", "C", "C", "C", "C", "C", "C", "C", "C", "C", "C", "C", "C", "C", "C", "C", "C", "C", "C", "C", "C", "C", "C", "C", "C", "C", "C", "C", "C", "C", "C", "C", "C", "C", "C", "C", "C", "C", "C", "C", "C", "C", "C", "C", "C", "C", "C", "C", "C", "C", "C", "C", "C", "C", "C", "C", "C", "C", "C", "C", "C", "C", "C", "C", "C", "C", "C", "C", "Ni", "Ni", "Ni", "Ni", "Zn", "Zn", "Zn", "Zn", "Ni", "Ni", "Ni", "Ni", "Zn", "Zn", "Zn", "Zn", "Ni", "Ni", "Ni", "Ni", "Zn", "Zn", "Zn", "Zn", "Ni", "Ni", "Ni", "Ni", "Zn", "Zn", "Zn", "Zn"], "cartesian_positions_angstrom": [[-4.018, 2.709, -11.071], [-4.796, 5.28, -11.071], [-0.27, 0.886, -11.06], [-0.978, 3.561, -11.061], [-2.786, 4.561, -9.746], [-6.026, 3.427, -9.746], [-2.147, 1.718, -9.721], [0.897, 2.727, -9.72], [-3.94, 2.842, -8.514], [-4.874, 5.147, -8.511], [-0.222, 0.886, -8.341], [-1.028, 3.555, -8.343], [-2.503, 2.6, -6.882], [1.245, 1.836, -6.88], [-5.054, 6.244, -6.89], [-1.239, 5.314, -6.887], [-3.803, 5.409, -6.881], [-5.011, 2.586, -6.886], [-1.232, 1.797, -6.844], [-0.026, 2.64, -6.845], [-5.033, 3.561, -5.702], [-3.784, 4.434, -5.696], [-6.29, 4.444, -5.679], [-2.521, 3.558, -5.686], [-1.256, 4.418, -5.658], [-0.004, 0.026, -5.665], [-1.263, 0.874, -5.639], [0.002, 3.57, -5.646], [-5.038, 2.668, -4.413], [-2.517, 2.67, -4.402], [-3.778, 5.342, -4.416], [-5.036, 6.229, -4.408], [-6.294, 5.343, -4.403], [-3.777, 1.787, -4.407], [0.002, 2.667, -4.392], [-1.26, 1.786, -4.392], [-5.036, 3.561, -3.147], [-3.777, 4.451, -3.147], [-2.518, 3.561, -3.147], [-1.259, 4.451, -3.147], [-5.036, 7.121, -3.147], [-6.294, 4.451, -3.147], [0.0, 3.561, -3.147], [-1.259, 0.89, -3.147], [-3.777, 5.341, -1.888], [-5.036, 2.67, -1.888], [-1.259, 5.341, -1.888], [-2.518, 2.67, -1.888], [1.259, 1.78, -1.888], [-5.036, 6.231, -1.888], [-1.259, 1.78, -1.888], [0.0, 2.67, -1.888], [-5.036, 3.561, -0.629], [-3.777, 4.451, -0.629], [-2.518, 3.561, -0.629], [-1.259, 4.451, -0.629], [-5.036, 7.121, -0.629], [-6.294, 4.451, -0.629], [0.0, 3.561, -0.629], [-1.259, 0.89, -0.629], [-3.777, 5.341, 0.629], [-5.036, 2.67, 0.629], [-3.777, 1.78, 0.629], [-2.518, 2.67, 0.629], [-6.294, 5.341, 0.629], [-5.036, 6.231, 0.629], [-1.259, 1.78, 0.629], [0.0, 2.67, 0.629], [-5.036, 3.561, 1.888], [-3.777, 4.451, 1.888], [-2.518, 3.561, 1.888], [-1.259, 4.451, 1.888], [-5.036, 7.121, 1.888], [-6.294, 4.451, 1.888], [0.0, 3.561, 1.888], [-1.259, 0.89, 1.888], [-3.777, 5.341, 3.147], [-5.036, 2.67, 3.147], [-3.777, 1.78, 3.147], [-2.518, 2.67, 3.147], [-6.294, 5.341, 3.147], [-5.036, 6.231, 3.147], [-1.259, 1.78, 3.147], [0.0, 2.67, 3.147], [-3.781, 4.442, 4.39], [-5.043, 3.561, 4.396], [-6.296, 4.452, 4.403], [0.001, 0.002, 4.408], [-2.52, 3.562, 4.404], [-1.258, 4.445, 4.405], [0.004, 3.563, 4.416], [-1.256, 0.89, 4.416], [-3.773, 5.349, 5.642], [-5.037, 2.653, 5.644], [-3.778, 1.804, 5.662], [-5.032, 6.2, 5.662], [1.257, 1.779, 5.687], [-2.514, 2.665, 5.683], [-1.255, 1.785, 5.703], [-0.005, 2.657, 5.697], [-5.003, 3.581, 6.845], [-3.797, 4.425, 6.846], [-1.23, 0.807, 6.885], [-0.024, 3.632, 6.883], [-1.276, 4.468, 6.891], [-6.274, 4.383, 6.884], [-5.011, 7.097, 6.89], [-2.529, 3.619, 6.883], [-4.808, 5.335, 8.342], [-4.007, 2.657, 8.342], [-1.094, 3.373, 8.513], [-0.159, 1.069, 8.514], [-2.887, 4.497, 9.722], [-5.928, 3.492, 9.721], [-2.248, 1.655, 9.748], [0.993, 2.79, 9.748], [-4.763, 5.332, 11.061], [-4.055, 2.654, 11.062], [-1.016, 3.508, 11.072], [-0.238, 0.937, 11.072], [-2.853, 4.446, 12.378], [-5.967, 3.539, 12.377], [0.954, 2.707, 12.382], [-2.208, 1.738, 12.382], [-4.731, 5.332, 13.709], [-0.29, 0.905, 13.707], [-0.961, 3.542, 13.707], [-4.092, 2.648, 13.709], [-2.843, 4.425, 15.026], [-5.98, 3.552, 15.026], [0.952, 2.678, 15.026], [-2.204, 1.771, 15.026], [-4.712, 5.332, 16.343], [-0.316, 0.894, 16.343], [-0.93, 3.561, 16.344], [-4.118, 2.638, 16.344], [-2.845, 4.397, 17.67], [-5.994, 3.566, 17.675], [0.962, 2.658, 17.674], [-2.201, 1.805, 17.669]]}}, {"contact_face": "(001)", "contact_strains_percent": [4.7, -1.3], "area_angstrom2": 44.8, "formula": "C140Ni30Zn24", "electron_barrier_eV": 3.99, "hole_barrier_eV": 1.31, "interface_energy_J_per_m2": 4.36, "k_mesh": [4, 4, 1], "largest_force_eV_per_angstrom": 0.258, "relaxation_settled": true, "thickest_mixed_layer_angstrom": 0.0, "contact_atoms": 54, "contact_atoms_over_3.6_angstrom_from_the_semiconductors": 30, "structure_from_the_learned_potential": {"lattice_angstrom": [[-5.035, 3.561, 0.0], [-2.518, -7.121, 0.0], [1.267, 2.966, 32.078]], "species": ["Ni", "Ni", "Ni", "Ni", "Ni", "Ni", "Zn", "Zn", "Zn", "Zn", "Zn", "Zn", "Ni", "Ni", "Ni", "Ni", "Ni", "Ni", "C", "C", "C", "C", "C", "C", "C", "C", "C", "C", "C", "C", "C", "C", "C", "C", "C", "C", "C", "C", "C", "C", "C", "C", "C", "C", "C", "C", "C", "C", "C", "C", "C", "C", "C", "C", "C", "C", "C", "C", "C", "C", "C", "C", "C", "C", "C", "C", "C", "C", "C", "C", "C", "C", "C", "C", "C", "C", "C", "C", "C", "C", "C", "C", "C", "C", "C", "C", "C", "C", "C", "C", "C", "C", "C", "C", "C", "C", "C", "C", "C", "C", "C", "C", "C", "C", "C", "C", "C", "C", "C", "C", "C", "C", "C", "C", "C", "C", "C", "C", "C", "C", "C", "C", "C", "C", "C", "C", "C", "C", "C", "C", "C", "C", "C", "C", "C", "C", "C", "C", "C", "C", "C", "C", "C", "C", "C", "C", "C", "C", "C", "C", "C", "C", "C", "C", "C", "C", "C", "C", "Ni", "Ni", "Ni", "Ni", "Ni", "Ni", "Zn", "Zn", "Zn", "Zn", "Zn", "Zn", "Ni", "Ni", "Ni", "Ni", "Ni", "Ni", "Zn", "Zn", "Zn", "Zn", "Zn", "Zn", "Ni", "Ni", "Ni", "Ni", "Ni", "Ni", "Zn", "Zn", "Zn", "Zn", "Zn", "Zn"], "cartesian_positions_angstrom": [[-2.56, -5.526, -14.226], [-3.83, -3.126, -14.218], [-2.516, 0.427, -14.218], [-6.307, -4.295, -14.225], [-5.059, -0.772, -14.148], [-1.284, -1.921, -14.149], [-1.995, -3.769, -12.719], [-4.353, 1.072, -12.718], [-3.172, -1.35, -12.634], [-5.663, -2.599, -12.63], [-0.687, -0.092, -12.622], [-4.432, -4.908, -12.612], [-1.26, -2.018, -11.276], [-5.084, -0.684, -11.275], [-6.446, -4.295, -11.024], [-2.413, -5.514, -11.009], [-2.732, 0.475, -10.814], [-3.629, -3.171, -10.803], [-2.528, -0.906, -9.412], [-3.779, -1.767, -9.412], [-1.261, -1.713, -9.401], [-5.024, -4.468, -9.405], [-5.049, -0.965, -9.395], [-3.787, -5.321, -9.399], [-6.332, -1.709, -9.387], [-5.012, 2.591, -9.391], [-3.733, 1.805, -9.381], [-2.568, -4.474, -9.369], [-1.259, -2.682, -8.207], [-5.032, 0.01, -8.207], [-6.311, -2.688, -8.198], [-7.554, -3.557, -8.201], [-1.268, 0.862, -8.186], [-3.764, 0.861, -8.184], [-5.036, -3.533, -8.186], [-2.533, -3.524, -8.181], [-2.52, -0.005, -8.16], [-3.783, -2.668, -8.165], [-5.039, 2.664, -6.921], [-6.299, -1.777, -6.925], [-3.779, -5.343, -6.92], [-1.262, -1.786, -6.925], [-3.781, 1.777, -6.92], [-5.042, -4.454, -6.926], [-2.522, -4.452, -6.924], [-5.039, -0.891, -6.925], [-2.519, -0.897, -6.905], [-3.782, -1.778, -6.913], [-6.289, -2.67, -5.665], [-7.546, -3.56, -5.663], [-1.253, 0.888, -5.659], [-2.525, -3.561, -5.664], [-3.783, 0.887, -5.659], [-1.269, -2.668, -5.66], [-5.047, 0.005, -5.669], [-2.517, 0.007, -5.657], [-5.036, -3.565, -5.663], [-3.783, -2.669, -5.656], [-6.294, -1.777, -4.404], [-2.52, -4.452, -4.406], [-2.52, -0.886, -4.404], [-3.78, 1.782, -4.404], [-5.036, -0.886, -4.408], [-5.04, -4.451, -4.402], [-5.038, 2.671, -4.404], [-1.262, -1.776, -4.4], [-3.78, -5.338, -4.403], [-3.778, -1.778, -4.4], [-2.518, 0.0, -3.147], [-3.777, -2.67, -3.147], [-5.036, -3.561, -3.147], [-3.777, 0.89, -3.147], [0.0, 0.0, -3.147], [-1.259, -2.67, -3.147], [-2.518, -3.561, -3.147], [-1.259, 0.89, -3.147], [-5.036, 0.0, -3.147], [-6.294, -2.67, -3.147], [-3.777, -5.341, -1.888], [-2.518, -0.89, -1.888], [-3.777, -1.78, -1.888], [-5.036, -4.451, -1.888], [-6.294, -1.78, -1.888], [-5.036, 2.67, -1.888], [-1.259, -1.78, -1.888], [-2.518, -4.451, -1.888], [-3.777, 1.78, -1.888], [-5.036, -0.89, -1.888], [-2.518, -3.561, -0.629], [-1.259, 0.89, -0.629], [-2.518, 0.0, -0.629], [-3.777, -2.67, -0.629], [-5.036, 0.0, -0.629], [-6.294, -2.67, -0.629], [0.0, 0.0, -0.629], [-1.259, -2.67, -0.629], [-5.036, -3.561, -0.629], [-3.777, 0.89, -0.629], [-1.259, -1.78, 0.629], [-2.518, -4.451, 0.629], [-3.777, -5.341, 0.629], [-2.518, -0.89, 0.629], [-3.777, 1.78, 0.629], [-5.036, -0.89, 0.629], [-6.294, -1.78, 0.629], [-5.036, 2.67, 0.629], [-3.777, -1.78, 0.629], [-5.036, -4.451, 0.629], [0.0, 0.0, 1.888], [-1.259, -2.67, 1.888], [-2.518, -3.561, 1.888], [-1.259, 0.89, 1.888], [-5.036, -3.561, 1.888], [-3.777, 0.89, 1.888], [-5.036, 0.0, 1.888], [-6.294, -2.67, 1.888], [-2.518, 0.0, 1.888], [-3.777, -2.67, 1.888], [-6.294, -1.78, 3.147], [-5.036, 2.67, 3.147], [-1.259, -1.78, 3.147], [-2.518, -4.451, 3.147], [-3.777, -1.78, 3.147], [-5.036, -4.451, 3.147], [-3.777, 1.78, 3.147], [-5.036, -0.89, 3.147], [-3.777, -5.341, 3.147], [-2.518, -0.89, 3.147], [-5.033, 0.003, 4.396], [-3.772, 0.885, 4.398], [-6.294, -2.67, 4.406], [-3.774, -2.673, 4.4], [-2.512, -7.124, 4.405], [-1.257, -2.672, 4.403], [-1.25, 0.886, 4.409], [-2.518, -3.559, 4.408], [-5.033, -3.563, 4.407], [-2.511, -0.001, 4.405], [-5.028, -0.886, 5.65], [-3.773, 1.782, 5.651], [-3.784, -1.751, 5.661], [-5.021, 2.642, 5.669], [-6.278, -1.756, 5.672], [-5.031, -4.484, 5.671], [-3.756, -5.332, 5.688], [-2.513, -4.463, 5.686], [-1.254, -1.772, 5.688], [-2.515, -0.9, 5.689], [-3.816, -2.692, 6.857], [-7.495, -3.536, 6.868], [-1.219, 0.81, 6.874], [-2.543, -3.484, 6.875], [-1.26, -2.746, 6.881], [-2.504, 0.07, 6.885], [-5.033, -3.542, 6.883], [-6.268, -2.688, 6.894], [-5.026, 0.015, 6.9], [-3.774, 0.873, 6.901], [-4.874, -1.394, 8.289], [-3.977, 2.253, 8.307], [-3.661, -3.736, 8.497], [-2.656, -6.078, 8.511], [-1.301, -2.463, 8.76], [-2.517, -0.232, 8.761], [-5.681, -3.126, 10.095], [-4.455, -5.433, 10.107], [-1.877, -4.378, 10.114], [-4.427, 0.432, 10.121], [-3.247, -1.987, 10.202], [-0.573, -0.706, 10.204], [-2.538, -0.142, 11.633], [-1.279, -2.554, 11.634], [-2.522, -6.072, 11.707], [-3.767, 2.21, 11.7], [-3.811, -3.742, 11.711], [-5.081, -1.345, 11.703], [-4.426, -5.518, 13.246], [-0.656, -0.764, 13.208], [-4.425, 0.433, 13.235], [-3.157, -1.931, 13.214], [-1.906, -4.298, 13.252], [-5.686, -3.126, 13.243], [-2.53, -0.17, 14.78], [-1.274, -2.521, 14.783], [-5.046, -1.354, 14.785], [-3.802, -3.718, 14.777], [-2.539, -6.111, 14.78], [-3.801, 2.219, 14.784], [-4.425, -5.502, 16.327], [-0.639, -0.744, 16.355], [-4.424, 0.448, 16.317], [-3.165, -1.944, 16.32], [-1.907, -4.332, 16.31], [-5.691, -3.138, 16.349]]}, "structure_relaxed_in_r2scan": {"lattice_angstrom": [[-5.035, 3.561, 0.0], [-2.518, -7.121, 0.0], [1.294, 2.994, 32.152]], "species": ["Ni", "Ni", "Ni", "Ni", "Ni", "Ni", "Zn", "Zn", "Zn", "Zn", "Zn", "Zn", "Ni", "Ni", "Ni", "Ni", "Ni", "Ni", "C", "C", "C", "C", "C", "C", "C", "C", "C", "C", "C", "C", "C", "C", "C", "C", "C", "C", "C", "C", "C", "C", "C", "C", "C", "C", "C", "C", "C", "C", "C", "C", "C", "C", "C", "C", "C", "C", "C", "C", "C", "C", "C", "C", "C", "C", "C", "C", "C", "C", "C", "C", "C", "C", "C", "C", "C", "C", "C", "C", "C", "C", "C", "C", "C", "C", "C", "C", "C", "C", "C", "C", "C", "C", "C", "C", "C", "C", "C", "C", "C", "C", "C", "C", "C", "C", "C", "C", "C", "C", "C", "C", "C", "C", "C", "C", "C", "C", "C", "C", "C", "C", "C", "C", "C", "C", "C", "C", "C", "C", "C", "C", "C", "C", "C", "C", "C", "C", "C", "C", "C", "C", "C", "C", "C", "C", "C", "C", "C", "C", "C", "C", "C", "C", "C", "C", "C", "C", "C", "C", "Ni", "Ni", "Ni", "Ni", "Ni", "Ni", "Zn", "Zn", "Zn", "Zn", "Zn", "Zn", "Ni", "Ni", "Ni", "Ni", "Ni", "Ni", "Zn", "Zn", "Zn", "Zn", "Zn", "Zn", "Ni", "Ni", "Ni", "Ni", "Ni", "Ni", "Zn", "Zn", "Zn", "Zn", "Zn", "Zn"], "cartesian_positions_angstrom": [[-2.577, -5.543, -14.229], [-3.847, -3.152, -14.23], [-2.515, 0.437, -14.236], [-6.301, -4.29, -14.225], [-5.081, -0.775, -14.174], [-1.285, -1.929, -14.179], [-1.99, -3.788, -12.717], [-4.378, 1.073, -12.73], [-3.183, -1.362, -12.679], [-5.669, -2.586, -12.616], [-0.694, -0.11, -12.614], [-4.436, -4.913, -12.595], [-1.3, -2.025, -11.255], [-5.051, -0.677, -11.249], [-6.446, -4.305, -11.033], [-2.434, -5.528, -10.996], [-2.732, 0.434, -10.902], [-3.642, -3.152, -10.873], [-2.528, -0.907, -9.425], [-3.783, -1.772, -9.42], [-1.254, -1.71, -9.396], [-5.028, -4.48, -9.377], [-5.054, -0.965, -9.388], [-3.786, -5.308, -9.366], [-6.343, -1.716, -9.361], [-5.002, 2.607, -9.373], [-3.735, 1.808, -9.366], [-2.57, -4.48, -9.346], [-1.263, -2.674, -8.211], [-5.045, 0.007, -8.209], [-6.308, -2.686, -8.191], [-7.55, -3.554, -8.196], [-1.264, 0.856, -8.189], [-3.773, 0.851, -8.193], [-5.038, -3.533, -8.189], [-2.532, -3.518, -8.186], [-2.52, -0.007, -8.178], [-3.786, -2.664, -8.172], [-5.035, 2.663, -6.927], [-6.302, -1.775, -6.925], [-3.778, -5.342, -6.927], [-1.26, -1.779, -6.93], [-3.778, 1.777, -6.928], [-5.038, -4.452, -6.928], [-2.521, -4.448, -6.926], [-5.043, -0.892, -6.928], [-2.522, -0.9, -6.922], [-3.786, -1.778, -6.916], [-6.298, -2.674, -5.671], [-7.553, -3.564, -5.668], [-1.26, 0.886, -5.667], [-2.519, -3.556, -5.669], [-3.777, 0.886, -5.668], [-1.259, -2.668, -5.669], [-5.039, -0.0, -5.67], [-2.518, -0.004, -5.667], [-5.038, -3.562, -5.666], [-3.781, -2.671, -5.662], [-6.3, -1.785, -4.411], [-2.518, -4.447, -4.408], [-2.521, -0.889, -4.406], [-3.777, 1.777, -4.408], [-5.041, -0.892, -4.407], [-5.036, -4.452, -4.407], [-5.033, 2.67, -4.407], [-1.26, -1.778, -4.406], [-3.774, -5.342, -4.408], [-3.78, -1.782, -4.406], [-2.518, 0.0, -3.147], [-3.777, -2.67, -3.147], [-5.036, -3.561, -3.147], [-3.777, 0.89, -3.147], [0.0, 0.0, -3.147], [-1.259, -2.67, -3.147], [-2.518, -3.561, -3.147], [-1.259, 0.89, -3.147], [-5.036, 0.0, -3.147], [-6.294, -2.67, -3.147], [-3.777, -5.341, -1.888], [-2.518, -0.89, -1.888], [-3.777, -1.78, -1.888], [-5.036, -4.451, -1.888], [-6.294, -1.78, -1.888], [-5.036, 2.67, -1.888], [-1.259, -1.78, -1.888], [-2.518, -4.451, -1.888], [-3.777, 1.78, -1.888], [-5.036, -0.89, -1.888], [-2.518, -3.561, -0.629], [-1.259, 0.89, -0.629], [-2.518, 0.0, -0.629], [-3.777, -2.67, -0.629], [-5.036, 0.0, -0.629], [-6.294, -2.67, -0.629], [0.0, 0.0, -0.629], [-1.259, -2.67, -0.629], [-5.036, -3.561, -0.629], [-3.777, 0.89, -0.629], [-1.259, -1.78, 0.629], [-2.518, -4.451, 0.629], [-3.777, -5.341, 0.629], [-2.518, -0.89, 0.629], [-3.777, 1.78, 0.629], [-5.036, -0.89, 0.629], [-6.294, -1.78, 0.629], [-5.036, 2.67, 0.629], [-3.777, -1.78, 0.629], [-5.036, -4.451, 0.629], [0.0, 0.0, 1.888], [-1.259, -2.67, 1.888], [-2.518, -3.561, 1.888], [-1.259, 0.89, 1.888], [-5.036, -3.561, 1.888], [-3.777, 0.89, 1.888], [-5.036, 0.0, 1.888], [-6.294, -2.67, 1.888], [-2.518, 0.0, 1.888], [-3.777, -2.67, 1.888], [-6.294, -1.78, 3.147], [-5.036, 2.67, 3.147], [-1.259, -1.78, 3.147], [-2.518, -4.451, 3.147], [-3.777, -1.78, 3.147], [-5.036, -4.451, 3.147], [-3.777, 1.78, 3.147], [-5.036, -0.89, 3.147], [-3.777, -5.341, 3.147], [-2.518, -0.89, 3.147], [-5.042, 0.006, 4.405], [-3.773, 0.881, 4.401], [-6.29, -2.67, 4.407], [-3.772, -2.667, 4.407], [-2.512, -7.121, 4.405], [-1.262, -2.667, 4.407], [-1.254, 0.88, 4.403], [-2.517, -3.553, 4.403], [-5.031, -3.555, 4.405], [-2.513, -0.002, 4.406], [-5.037, -0.889, 5.659], [-3.769, 1.775, 5.655], [-3.783, -1.747, 5.674], [-5.021, 2.636, 5.67], [-6.292, -1.756, 5.673], [-5.032, -4.477, 5.666], [-3.765, -5.333, 5.673], [-2.524, -4.462, 5.671], [-1.253, -1.774, 5.691], [-2.514, -0.899, 5.69], [-3.816, -2.7, 6.844], [-7.503, -3.531, 6.837], [-1.215, 0.826, 6.848], [-2.554, -3.502, 6.851], [-1.269, -2.741, 6.877], [-2.501, 0.069, 6.873], [-5.038, -3.53, 6.855], [-6.282, -2.705, 6.856], [-5.03, 0.014, 6.903], [-3.772, 0.877, 6.903], [-4.851, -1.343, 8.373], [-3.94, 2.242, 8.369], [-3.655, -3.725, 8.502], [-2.631, -6.062, 8.493], [-1.242, -2.437, 8.737], [-2.526, -0.226, 8.734], [-5.661, -3.111, 10.079], [-4.431, -5.436, 10.099], [-1.853, -4.352, 10.096], [-4.401, 0.45, 10.162], [-3.208, -1.979, 10.208], [-0.558, -0.68, 10.205], [-2.504, -0.131, 11.658], [-1.264, -2.537, 11.662], [-2.488, -6.042, 11.709], [-3.736, 2.245, 11.711], [-3.8, -3.735, 11.711], [-5.068, -1.343, 11.721], [-4.398, -5.494, 13.272], [-0.618, -0.732, 13.234], [-4.397, 0.456, 13.25], [-3.146, -1.924, 13.243], [-1.896, -4.293, 13.284], [-5.668, -3.113, 13.287], [-2.51, -0.146, 14.799], [-1.25, -2.5, 14.79], [-5.028, -1.327, 14.81], [-3.78, -3.706, 14.827], [-2.522, -6.093, 14.845], [-3.778, 2.234, 14.836], [-4.411, -5.489, 16.386], [-0.635, -0.74, 16.4], [-4.409, 0.462, 16.363], [-3.139, -1.92, 16.348], [-1.876, -4.3, 16.352], [-5.661, -3.108, 16.394]]}}], "notes_on_the_results": {"notes": ["the search could add or remove atoms at the chemical potentials given, as if from a reservoir, and the interface energy includes what that gained; had the two crystals been their only source, with pure elements left over, the same cells would give 4.53 J/m², or less if those elements reacted in turn"]}, "run_times": ["structure search with the learned potential PET-MAD, 6 runs (140 to 228 atoms): 1,207 to 2,346 s each on 16 vCPUs (AMD EPYC).", "r²SCAN relaxation in our DFT code, 4 runs (140 to 228 atoms): 234 to 1,505 s each on 16 vCPUs (AMD EPYC, Intel Xeon).", "r²SCAN single point in our DFT code (228 atoms): 2,057 s on 16 vCPUs (AMD EPYC).", "r²SCAN single point in our DFT code, 3 runs (140 to 216 atoms): 110 to 202 s each on 16 vCPUs (AMD EPYC)."]}